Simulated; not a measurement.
{"formula": "SrZn3Al2", "space_group": "Cmcm", "property": "Bader charges", "method": {"name": "r²SCAN, with Bader's analysis of the density", "program": "our DFT code", "known_error": "In our tests on over 100 crystals, our DFT code's and VASP's mean charges of an element differed by 0.01 e in the median, and by about 0.3 e at most, in perchlorates, where our DFT code's match a calculation with all the electrons."}, "notes": ["A Bader charge is not an oxidation state: in a salt it's usually smaller, and in an alloy it also counts how the atoms share the space.", "Our own script averages the atoms' charges, and gives any maximum of the density on a bond between two like atoms of a non-metal or metalloid to those atoms.", "Electrons between the atoms, as in an electride, count as an atom's unless the density has a maximum there."], "values": {"mean_charges_e": {"Sr": 1.34, "Zn": -0.95, "Al": 0.75}, "mean_basin_volumes_Å3": {"Sr": 20.1, "Zn": 22.7, "Al": 14.5}}, "structure": {"cell": {"a": 10.245, "b": 8.33, "c": 5.492}, "sites": [["Sr", "4c", 0, 0.175, 0.25], ["Zn", "4c", 0, 0.5721, 0.25], ["Zn", "8g", 0.1737, 0.7832, 0.25], ["Al", "8e", 0.2888, 0, 0]], "relaxed_in": "r²SCAN", "starting_structure": "a calculated one from the Alexandria database"}, "ground_state": {"method": "r²SCAN", "program": "our DFT code", "energy_above_hull_meV_per_atom": 60, "magnetic_order": "none"}, "run_times": {"this_property": ["Our DFT code, r²SCAN single point with Bader charges (12 atoms, 360 k-points): 51 s on 4 vCPUs (AMD EPYC)."]}}